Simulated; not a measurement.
{"material": "amorphous SiO₂/largely crystalline HfO₂ with an oxide layer of Hg", "family": "dipole layers between amorphous silica and largely crystalline hafnia", "design": {"dopant": "Hg", "codopant": null, "share": 50}, "added_cations_1e14_per_cm2": {"Hg": 7.26}, "method": "Learned potentials made this structure. NEP89 quenched the two films, and PET-MAD relaxed them, and then, with every mass set to 25 u, melted the middle of the stack at 5000 K, held it at 3200 K for 4.5 ps, cooled it to 1400 K in 9 ps and then to 100 K, and relaxed it. r²SCAN at 500 eV (PAW, Γ point, dipole correction) then relaxed it for up to 12 steps, towards 0.12 eV/Å. Atoms tagged 0 stayed where the potentials put them, and those tagged 2 moved as one body. The undoped stacks' and crystalline oxides' values were calculated beforehand in the DFT code, with the same PAW files. A threshold shift is the vacuum step of a blank, which is the same stack with a layer of HfO₂, less this stack's.", "check_against_measurements": "This method missed its check: for six elements, differences between mean shifts were 0.32 V off, where 0.25 was allowed and predicting no change gives 0.44. That supports a large change's direction, and not its size. The other quantities are unchecked. No measured shift was compared for Hg.", "limits": "There is no silicon channel, gate metal or fixed charge, and the layer was put at the interface by hand. The potentials have no explicit long-range electrostatics. PET-MAD's energies favour large dipoles more than r²SCAN's do, so it probably exaggerates differences between layers. The slab's free faces can set its gap. The melt's height is fixed by an assumed volume for each oxide, which the added thickness mostly repeats.", "note": "This is one small glass. Its step scatters from glass to glass by 0.6 to 1.2 V, depending on the layer, so only the mean of many is a prediction. A state's shares are as the DFT code divides it among the atoms, and another division would give other shares.", "zero_of_the_shifts": "The blank only adds HfO₂ to HfO₂, which should shift nothing, yet its vacuum step lies 0.26 ± 0.05 V from that of the stack with no layer, for an unknown cause. So the zero of these shifts is unsure by about that much, and those from the blank were mostly more negative than the measured ones.", "left_out_of_the_mean_because": "the gap was under 0.2 eV", "r2SCAN": {"vacuum_step_hafnia_less_silica_eV": -0.551, "slab_gap_eV": 0.043, "highest_filled_state_shares": {"Si": 0.0, "O": 0.91, "Hf": 0.03, "Hg": 0.06}, "lowest_empty_state_shares": {"Si": 0.01, "O": 0.72, "Hf": 0.02, "Hg": 0.25}, "threshold_shift_V": -1.281, "largest_force_left_eV_per_angstrom": 0.108, "dopants": {"Hg": {"effective_coordination_number": 2.46, "oxygen_bond_angstrom": 2.152, "share_of_its_oxygens_on_Si": 0.54, "share_of_its_oxygens_on_Hf": 0.46}}, "Si_O_Si_bridges": 44, "oxygens_on_one_Si": 8, "O_O_bonds": 0}, "structure_from_the_learned_potentials": {"cell_angstrom": [10.5, 10.5, 29.0], "elements": "Si O O O O Si O Si O O O O O O O O Si O O O O Si Si O Si Si Si Si O O O O O O O O O Si O O O Si Si O O O Si O Si Si Si Si O O Si O O O O O O O Si Si O O Si Si O Si O O Hf O O O Hf O O Hf O Hf Hf Hf O O O Hf Hf Hf O O O O O O O O O O O Hf O Hf Hf O O O Hf Hf O Hf O Hf O O O O O Hf Hf O O O O O Hf O O O O Hf Hf O Hf O O O O O O O Hf Hf O Hg Hg Hg O Hg O O Hg Hg O O O O Hg Hg", "tags": "1111100110011010000000000111011101111111110010011001101101101011000000012121111111212112121212121221222211211111112122222122211122122111222212221111111111111111", "positions_angstrom": [[1.24, 9.598, 11.296], [5.753, 3.354, 10.573], [8.041, 9.538, 12.935], [1.15, 8.036, 10.968], [4.13, 10.465, 10.384], [8.188, 0.898, 6.784], [1.486, 5.811, 5.135], [3.697, 0.533, 11.808], [9.859, 6.006, 11.462], [5.612, 6.841, 7.132], [10.018, 4.666, 8.394], [8.317, 3.322, 9.998], [2.236, 6.297, 16.275], [2.063, 1.444, 7.755], [8.752, 9.014, 10.327], [3.98, 1.221, 5.806], [5.26, 0.381, 6.377], [0.76, 6.857, 7.45], [5.217, 0.581, 7.978], [10.128, 4.132, 5.888], [8.543, 2.496, 7.111], [6.962, 6.324, 7.93], [1.515, 7.2, 6.044], [6.756, 0.891, 5.972], [4.861, 9.972, 9.086], [0.914, 6.431, 11.218], [9.321, 2.143, 10.531], [5.448, 1.546, 13.937], [9.312, 0.175, 5.81], [1.109, 3.043, 14.068], [7.424, 5.077, 11.759], [8.277, 10.356, 16.122], [3.102, 7.544, 6.258], [10.396, 10.086, 12.023], [3.843, 4.716, 11.782], [2.44, 10.115, 12.29], [6.259, 9.391, 9.674], [8.137, 1.318, 15.337], [1.571, 10.372, 9.92], [10.32, 1.651, 9.308], [6.663, 5.436, 9.269], [4.613, 3.315, 11.74], [1.259, 4.335, 5.849], [4.125, 8.691, 8.393], [1.415, 5.736, 9.809], [7.865, 5.227, 7.065], [2.407, 1.551, 6.125], [8.427, 6.725, 13.636], [8.75, 5.56, 12.614], [0.943, 5.465, 8.272], [9.067, 4.085, 7.144], [7.737, 9.149, 9.087], [3.507, 2.123, 11.547], [0.387, 9.993, 7.674], [8.811, 9.988, 11.638], [6.941, 1.135, 14.257], [1.448, 0.438, 5.429], [8.357, 0.942, 11.046], [5.395, 2.967, 13.132], [7.754, 7.709, 8.363], [10.204, 2.551, 11.832], [8.077, 10.421, 8.129], [7.062, 4.304, 10.381], [10.12, 2.881, 13.446], [0.643, 8.482, 5.492], [5.111, 9.277, 6.053], [0.287, 9.986, 6.051], [4.492, 8.036, 6.936], [2.027, 2.975, 5.391], [0.948, 0.635, 8.676], [1.867, 4.512, 7.352], [9.412, 1.708, 14.36], [8.474, 9.75, 22.326], [1.044, 8.033, 18.198], [4.593, 9.743, 23.812], [8.795, 0.996, 18.382], [10.199, 1.021, 19.75], [6.327, 7.992, 18.102], [4.578, 1.675, 15.278], [2.18, 6.259, 18.391], [6.17, 4.485, 17.9], [4.879, 7.992, 19.66], [0.639, 0.989, 23.423], [2.21, 9.759, 18.486], [7.359, 1.001, 22.043], [8.695, 6.297, 20.193], [8.707, 9.672, 20.164], [5.891, 0.996, 23.437], [7.507, 6.29, 18.54], [3.231, 6.234, 22.332], [6.035, 9.718, 19.928], [1.784, 9.736, 23.851], [2.106, 9.677, 16.267], [4.593, 6.238, 23.814], [6.035, 6.199, 19.908], [1.786, 6.234, 23.851], [0.999, 4.495, 18.172], [7.039, 6.25, 23.865], [1.788, 2.735, 23.85], [0.727, 6.25, 19.937], [4.643, 4.494, 21.849], [0.642, 7.987, 23.428], [4.64, 0.991, 21.851], [0.64, 4.486, 23.427], [2.227, 2.775, 18.513], [3.507, 2.76, 20.205], [4.596, 2.746, 23.806], [3.498, 9.698, 20.176], [7.57, 2.698, 18.404], [10.15, 8.005, 19.691], [0.753, 2.774, 20.0], [4.93, 0.98, 19.69], [0.762, 9.756, 19.988], [10.129, 4.504, 19.695], [9.886, 1.001, 21.839], [1.061, 1.016, 18.189], [9.891, 7.995, 21.844], [4.644, 7.986, 21.854], [9.844, 9.75, 23.797], [5.89, 4.496, 23.439], [8.477, 6.25, 22.332], [3.485, 6.289, 20.168], [7.362, 7.998, 22.046], [7.039, 2.747, 23.859], [7.036, 9.748, 23.856], [6.022, 2.777, 19.835], [4.871, 4.491, 19.725], [4.998, 7.34, 14.517], [2.113, 0.986, 22.035], [9.845, 6.244, 23.805], [8.735, 2.792, 20.185], [8.475, 2.751, 22.328], [3.229, 9.737, 22.334], [3.546, 0.989, 18.278], [7.511, 9.769, 18.461], [7.782, 2.51, 16.355], [9.888, 4.498, 21.843], [2.117, 7.985, 22.042], [7.361, 4.503, 22.048], [2.113, 4.486, 22.037], [8.684, 4.569, 18.253], [9.847, 2.746, 23.799], [5.892, 7.994, 23.441], [3.229, 2.738, 22.329], [2.564, 2.967, 16.489], [3.486, 8.356, 15.549], [5.041, 3.267, 16.536], [9.753, 8.999, 15.459], [4.808, 0.368, 12.979], [0.599, 7.316, 14.113], [3.553, 8.018, 18.161], [6.317, 0.946, 18.142], [1.642, 4.657, 15.252], [4.292, 6.048, 13.145], [1.683, 6.165, 12.632], [8.795, 7.938, 18.147], [9.298, 4.283, 13.492], [3.514, 4.54, 18.298], [2.158, 1.15, 15.576], [6.677, 8.267, 13.675]]}, "structure_after_r2SCAN": {"cell_angstrom": [10.5, 10.5, 29.0], "elements": "Si O O O O Si O Si O O O O O O O O Si O O O O Si Si O Si Si Si Si O O O O O O O O O Si O O O Si Si O O O Si O Si Si Si Si O O Si O O O O O O O Si Si O O Si Si O Si O O Hf O O O Hf O O Hf O Hf Hf Hf O O O Hf Hf Hf O O O O O O O O O O O Hf O Hf Hf O O O Hf Hf O Hf O Hf O O O O O Hf Hf O O O O O Hf O O O O Hf Hf O Hf O O O O O O O Hf Hf O Hg Hg Hg O Hg O O Hg Hg O O O O Hg Hg", "tags": "1111100110011010000000000111011101111111110010011001101101101011000000012121111111212112121212121221222211211111112122222122211122122111222212221111111111111111", "positions_angstrom": [[1.288, 9.658, 11.314], [5.715, 3.374, 10.512], [8.074, 9.712, 12.945], [1.247, 8.093, 10.986], [4.14, 10.497, 10.38], [8.188, 0.898, 6.784], [1.486, 5.811, 5.135], [3.684, 0.691, 11.735], [9.807, 6.142, 11.284], [5.612, 6.841, 7.132], [10.018, 4.666, 8.394], [8.267, 3.346, 9.893], [2.365, 6.729, 15.849], [2.063, 1.444, 7.755], [8.742, 9.057, 10.343], [3.98, 1.221, 5.806], [5.26, 0.381, 6.377], [0.76, 6.857, 7.45], [5.217, 0.581, 7.978], [10.128, 4.132, 5.888], [8.543, 2.496, 7.111], [6.962, 6.324, 7.93], [1.515, 7.2, 6.044], [6.756, 0.891, 5.972], [4.861, 9.972, 9.086], [0.891, 6.497, 11.161], [9.326, 2.221, 10.419], [5.44, 1.907, 13.784], [9.312, 0.175, 5.81], [1.223, 3.289, 13.811], [7.422, 5.08, 11.708], [8.154, 10.787, 15.849], [3.102, 7.544, 6.258], [10.425, 10.116, 12.024], [3.734, 4.914, 11.407], [2.469, 10.244, 12.294], [6.256, 9.387, 9.685], [8.154, 1.735, 15.042], [1.585, 10.42, 9.933], [10.308, 1.67, 9.23], [6.623, 5.464, 9.26], [4.46, 3.49, 11.542], [1.259, 4.335, 5.849], [4.125, 8.691, 8.393], [1.431, 5.779, 9.793], [7.865, 5.227, 7.065], [2.407, 1.551, 6.125], [8.42, 6.906, 13.44], [8.741, 5.693, 12.464], [0.943, 5.465, 8.272], [9.067, 4.085, 7.144], [7.732, 9.152, 9.082], [3.404, 2.248, 11.37], [0.387, 9.993, 7.674], [8.846, 10.077, 11.609], [7.012, 1.675, 13.876], [1.448, 0.438, 5.429], [8.416, 1.023, 11.015], [5.102, 3.322, 13.035], [7.754, 7.709, 8.363], [10.254, 2.74, 11.646], [8.077, 10.421, 8.129], [7.028, 4.312, 10.33], [10.205, 3.094, 13.236], [0.643, 8.482, 5.492], [5.111, 9.277, 6.053], [0.287, 9.986, 6.051], [4.492, 8.036, 6.936], [2.027, 2.975, 5.391], [0.948, 0.635, 8.676], [1.867, 4.512, 7.352], [9.54, 1.918, 14.152], [8.594, 10.325, 21.895], [1.152, 8.576, 17.759], [4.713, 10.318, 23.381], [8.911, 1.572, 17.948], [10.308, 1.579, 19.328], [6.445, 8.561, 17.681], [4.711, 1.965, 15.204], [2.3, 6.813, 18.017], [6.278, 5.067, 17.476], [5.0, 8.568, 19.238], [0.759, 1.564, 22.992], [2.319, 10.316, 18.088], [7.479, 1.576, 21.612], [8.824, 6.89, 19.732], [8.836, 10.233, 19.71], [6.01, 1.571, 23.005], [7.602, 6.841, 18.106], [3.351, 6.809, 21.901], [6.131, 10.297, 19.504], [1.904, 10.311, 23.419], [2.161, 10.217, 15.834], [4.713, 6.813, 23.383], [6.157, 6.77, 19.48], [1.906, 6.809, 23.42], [1.108, 5.055, 17.723], [7.158, 6.825, 23.433], [1.908, 3.31, 23.419], [0.862, 6.807, 19.518], [4.763, 5.069, 21.418], [0.761, 8.562, 22.996], [4.759, 1.566, 21.42], [0.76, 5.062, 22.995], [2.339, 3.319, 18.13], [3.633, 3.332, 19.771], [4.716, 3.321, 23.374], [3.611, 10.256, 19.724], [7.698, 3.278, 18.02], [10.262, 8.569, 19.28], [0.888, 3.34, 19.57], [5.037, 1.571, 19.288], [0.89, 10.314, 19.556], [10.243, 5.071, 19.278], [10.006, 1.576, 21.408], [1.159, 1.571, 17.734], [10.01, 8.57, 21.412], [4.763, 8.561, 21.423], [9.963, 10.325, 23.366], [6.01, 5.071, 23.007], [8.596, 6.825, 21.901], [3.61, 6.849, 19.711], [7.481, 8.573, 21.615], [7.159, 3.322, 23.427], [7.156, 10.323, 23.424], [6.155, 3.373, 19.431], [4.986, 5.066, 19.311], [4.879, 7.608, 14.116], [2.232, 1.561, 21.604], [9.965, 6.82, 23.374], [8.878, 3.358, 19.748], [8.594, 3.326, 21.896], [3.349, 10.312, 21.902], [3.63, 1.573, 17.862], [7.589, 10.362, 18.038], [7.876, 3.023, 15.956], [10.008, 5.073, 21.412], [2.237, 8.56, 21.611], [7.481, 5.078, 21.617], [2.233, 5.061, 21.606], [8.799, 5.135, 17.829], [9.967, 3.321, 23.368], [6.012, 8.569, 23.01], [3.349, 3.313, 21.897], [2.641, 3.475, 16.028], [3.423, 8.776, 15.112], [5.223, 3.719, 16.21], [9.686, 9.314, 15.457], [4.813, 0.667, 12.899], [0.312, 7.515, 14.016], [3.661, 8.575, 17.707], [6.414, 1.55, 17.755], [1.713, 5.052, 14.907], [4.226, 6.277, 12.752], [1.54, 6.226, 12.647], [8.923, 8.511, 17.67], [9.416, 4.498, 13.367], [3.624, 5.066, 17.854], [2.115, 1.629, 15.103], [6.557, 8.542, 13.435]]}, "run_times": ["melt and quench of 2 cells with the learned potential PET-MAD, 64 runs (160 atoms): 2,447 to 7,797 s each on 4 vCPUs (AMD EPYC, Intel Xeon).", "r²SCAN relaxation, 121 runs (160 atoms): 114 to 1,939 s each on 16 vCPUs (AMD EPYC, Intel Xeon).", "HSE06 single point, 3 runs (160 atoms): 553 to 1,151 s each on 16 vCPUs (AMD EPYC, Intel Xeon)."]}